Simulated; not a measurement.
{"formula": "Rb2MnTeO6", "space_group": "P-31c", "property": "effective masses", "method": {"name": "r²SCAN+U without spin–orbit coupling or phonons, as the bare bands' conductivity masses, averaged over each edge's carriers at 300 K", "program": "The DFT code and BoltzTraP2 26.3.1"}, "notes": ["A carrier's mass is the harmonic mean over directions.", "The distance to the next band is the least at one k-point, among the states within 0.1 eV of the edge.", "The masses are averaged over magnetic domains.", "The moments are held in their order, which a real crystal may have lost at 300 K. Another order, even of nearly the same energy, can halve or double a heavy mass.", "These masses can depend strongly on the U, and with the same U two codes differed by a quarter in one of our tests. Real carriers in such a crystal may hop as small polarons, which are left out.", "The remaining notes are on the crystal's structure and ground state.", "In our tests on oxides, the gap in r²SCAN with a U missed measured ones by 0.5 eV on average, and was about as often too wide as too narrow.", "r²SCAN+U can choose the wrong magnetic order, or give one to a crystal that really has none."], "caution": "Some of these results are doubtful; see the notes after them.", "structure": {"cell": {"a": 5.243, "c": 12.907}, "sites": [["Rb", "4f", "1/3", "2/3", 0.5397], ["Mn", "2c", "1/3", "2/3", 0.25], ["Te", "2a", 0, 0, 0.25], ["O", "12i", 0.0665, 0.3354, 0.1654]], "relaxed_in": "r²SCAN+U (U = 1.7 eV on Mn)", "starting_structure": "a guess, made by putting other elements into another crystal's structure, and relaxing or resizing it with learned potentials"}, "values": {"electron_mass_mₑ": 12, "electron_masses_by_direction_mₑ": {"in the ab plane": 9.3, "along c": 26}, "electron_density_of_states_mass_mₑ": 11, "effective_density_of_conduction_states_at_300_K_per_cm3": 8.9e+20, "distance_to_the_next_conduction_band_of_its_spin_eV": 0.0, "hole_mass_mₑ": 11, "hole_masses_by_direction_mₑ": {"in the ab plane": 7.7, "along c": 38}, "hole_density_of_states_mass_mₑ": 11, "effective_density_of_valence_states_at_300_K_per_cm3": 8.7e+20, "distance_to_the_next_valence_band_of_its_spin_eV": 0.0}, "ground_state": {"method": "r²SCAN+U", "program": "dft", "energy_above_hull_meV_per_atom": 0, "magnetic_order": "antiferromagnetic"}, "notes_on_the_results": {"notes": ["The magnetic cell is twice as large as the crystal's primitive cell. That folds the bands, so the next band can be the same one, brought from another wavevector."], "on_the_method": {"known_error": "We have no test on magnets or on bands as narrow as its electrons' and holes', whose masses depend strongly on the functional and the U, and whose real carriers often hop as small polarons."}}, "run_times": {"this_property": ["r²SCAN+U single point with band energies, 7 runs (40 atoms, 72 k-points, spin-polarised): from 64 s (bands at 33 k-points) to 6.2 min (bands at 160 k-points) on 16 vCPUs (Intel Xeon), summing to 24 min.", "BoltzTraP2, band interpolation and Boltzmann transport (40 atoms, 30 bands, 200 irreducible k-points): 7 s on 4 vCPUs (AMD EPYC).", "Together these used 6.5 vCPU-hours."]}}